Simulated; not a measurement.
{"formula": "Ti2Pd3Ag", "space_group": "P4/mmm", "property": "Bader charges", "method": {"name": "r²SCAN, with Bader's analysis of the density", "program": "our DFT code", "known_error": "In our tests on over 100 crystals, our DFT code's and VASP's mean charges of an element differed by 0.01 e in the median, and by about 0.3 e at most, in perchlorates, where our DFT code's match a calculation with all the electrons."}, "notes": ["Sites are numbered by element in the order of the structure's list, and are given only where an element's atoms differ by 0.05 e or more.", "A Bader charge is not an oxidation state: in a salt it's usually smaller, and in an alloy it also counts how the atoms share the space.", "Our own script averages the atoms' charges, and gives any maximum of the density on a bond between two like atoms of a non-metal or metalloid to those atoms.", "Electrons between the atoms, as in an electride, count as an atom's unless the density has a maximum there."], "caution": "The crystal's structure or ground state is in some doubt; see the notes after the results.", "values": {"mean_charges_e": {"Ti": 1.51, "Pd": -0.99, "Ag": -0.04}, "charges_of_unlike_sites_e": {"Pd1": -1.31, "Pd2": -0.83}, "mean_basin_volumes_Å3": {"Ti": 9.9, "Pd": 19.4, "Ag": 17.0}}, "structure": {"cell": {"a": 3.133, "c": 9.69}, "sites": [["Ti", "2g", 0, 0, 0.1697], ["Pd", "1c", 0.5, 0.5, 0], ["Pd", "2h", 0.5, 0.5, 0.3164], ["Ag", "1b", 0, 0, 0.5]], "relaxed_in": "r²SCAN", "starting_structure": "a calculated one from the Alexandria database"}, "ground_state": {"method": "r²SCAN", "program": "our DFT code", "energy_above_hull_meV_per_atom": 78, "magnetic_order": "none"}, "notes_on_the_results": {"notes": ["The remaining notes are on the crystal's structure and ground state.", "Started from a learned potential's guess instead, DFT relaxes the crystal into another form, with space group P4/mmm and 15.76 Å³ per atom, which is 21 meV per atom lower, and which the energy above the hull doesn't count."]}, "run_times": {"this_property": ["Our DFT code, r²SCAN single point with Bader charges (6 atoms, 968 k-points): 30 s on 4 vCPUs (Intel Xeon)."]}}